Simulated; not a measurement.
{"formula": "CdO", "space_group": "F-43m", "property": "piezoelectric response", "method": {"name": "r²SCAN, from the Berry phases and stresses of strained cells, the Born charges and the vibrations at Γ, at 0 K", "program": "dft", "known_error": "In our tests of r²SCAN on three crystals like wurtzite, d₃₃ was 2 to 20% from the measured one, and a soft crystal's coefficients, or those whose electrons' and atoms' parts largely cancel, can be much further off."}, "notes": ["The coefficients are the independent ones of one domain, in Voigt's notation, with x along a and y in the plane of a and b. e is for a held strain, and d for a free crystal. Both change sign in the inverted crystal.", "The remaining notes are on the crystal's structure and ground state.", "The gap of an oxide of Zn, Cd, In or tetravalent Sn in r²SCAN is often half the real one."], "caution": "Some of these results are doubtful; see the notes after them.", "values": {"largest_longitudinal_e_C_per_m2": null, "largest_longitudinal_d_pC_per_N": null, "largest_shear_d_pC_per_N": null, "size_of_hydrostatic_d_pC_per_N": null, "largest_longitudinal_g_mV_m_per_N": null, "largest_thickness_coupling_k2_percent": null, "largest_shear_thickness_coupling_k2_percent": null, "largest_clamped_film_e31f_C_per_m2": null, "largest_harvesting_figure_GPa": null, "e_C_per_m2": null, "d_pC_per_N": null}, "structure": {"cell": {"a": 5.072}, "sites": [["Cd", "4a", 0, 0, 0], ["O", "4c", 0.25, 0.25, 0.25]], "relaxed_in": "r²SCAN", "starting_structure": "a calculated one from the Open Quantum Materials Database"}, "ground_state": {"method": "r²SCAN", "program": "dft", "energy_above_hull_meV_per_atom": 93, "magnetic_order": "none"}, "notes_on_the_results": {"notes": ["The numbers that follow are only as calculated, and are too unsure to count as results. In r²SCAN the gap is only 0.06 eV, under our limit of 0.1 eV, below which the response to a field may not be converged.", "Piezoelectric stress coefficient: e₁₄ = 0.88 C/m². Strain coefficient, for a free crystal, as calculated but too unsure to count: d₁₄ = 31.0 pC/N.", "Elastic constants, with the atoms free and no field: C₁₁ = 116, C₁₂ = 104 and C₄₄ = 28.5 GPa.", "The longitudinal e is largest in size along [111], at +1.02 C/m². Of that, −0.87 comes from the electrons with the atoms held, and +1.89 from the atoms' shifts, which follow the vibration at 338 cm⁻¹ (88% O and 12% Cd, by kinetic energy).", "A plate's most nearly longitudinal thickness vibration has a coupling k² of up to 4.6%, with the plate's normal along [111]. Along it, the static permittivity with the cell held is 16.8, and the stiffness against stretching is 146 GPa. A shear thickness vibration's k² is up to 15.5%, with the normal along [110]. Its motion is along (x, y, z) = (0.00, 0.00, 1.00), with an e of 0.88 C/m² in size and a stiffness at zero field of 28.5 GPa. The static permittivity along that normal is 16.8.", "In a film that its substrate holds in the plane, the transverse coefficient e₃₁,f, which is the charge on its faces for a stretch in the plane, is up to 1.14 C/m² in size, with the film's normal along (x, y, z) = (0.59, 0.59, 0.54). With that normal, e₃₁,f is −1.14 C/m² for a stretch along (x, y, z) = (0.71, −0.71, 0.00), against −1.09 for one across that. Of the −1.14, +0.97 comes from the electrons with the atoms held, and −2.11 from the atoms' shifts, which follow the vibration at 338 cm⁻¹ (88% O and 12% Cd, by kinetic energy). The harvesting figure e₃₁,f²/ε is up to 8.4 GPa, with the normal along (x, y, z) = (0.59, 0.59, 0.54), where the film's relative permittivity is 17.6.", "In size, the largest longitudinal d is 17.9 pC/N, along [111]. The largest voltage coefficient g of a plate with electrodes on its faces, which is d over the free crystal's permittivity, both along its normal, is 102 mV m/N, along [111]. The largest shear coefficient of any cut is 31.0 pC/N in size, with the field along [001], and the shear in the plane normal to the field. The crystal isn't polar, so an equal pressure on all sides gives no polarisation.", "The remaining notes are on the crystal's structure and ground state.", "The crystal lies 93 meV per atom above another structure of this formula, a measured one (COD 9006671) in space group Fm-3m."]}, "run_times": {"this_property": ["r²SCAN DFPT Γ-point phonons, permittivity and Born charges with their ground state (2 atoms, 11×11×11 k-mesh, 27×27×27 k-mesh for the density and further k-points of its own for the field's response): 25 s on 4 vCPUs (AMD EPYC).", "r²SCAN single point with Berry-phase polarisation, 3 runs (2 atoms, 13×13×13 k-mesh): 9 to 20 s each on 4 vCPUs (AMD EPYC), summing to 45 s.", "Together these used 4.7 vCPU-minutes."]}}